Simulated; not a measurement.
{"material": "Pm-3n Nb₃Au(100) on Cmcm HfSi₂(010)", "family": "joints between two conductors", "design": {"substrate": "HfSi2", "film": "Nb3Au", "fit": 1}, "method": "One abrupt interface between two stoichiometric slabs in vacuum, at 0 K, with the film strained to the substrate. Indices are on the axes of each space group's standard setting. Each crystal was relaxed beforehand in r²SCAN+rVV10 in VASP. The learned potential PET-MAD ranked its faces and endings, and with D3 chose the arrangement, and but for magnetic metals and some other magnets set the film's thinning and inner displacements and each slab's far face, which DFT holds as they are. r²SCAN+rVV10 in our DFT code (PAW, 480 eV, dipole correction) relaxed up to 6 Å on each side of the interface, and the same atoms of each slab alone, for up to three pairs of endings. The values are those of the pair with the highest work of separation less the cost of its two cuts, which is the potential's less what the bare slabs gain in DFT.", "check_against_measurements": {"summary": "The works were compared with published values for 30 pairs. The 6 pairs of solid elements, whose values rest on estimated surface energies, were 0.27 J/m² off (root mean square), but the 24 of a metal on a carbide, nitride or boride, mostly measured as liquid drops and then raised by 28% (the median by which the solid metals' calculated surface energies exceed their liquids' measured surface tensions), were 1.3 J/m² too high on average, and their differences hardly beat predicting none (1.15 against 1.26 J/m²). The work functions of 41 faces, nearly all of elements, were 0.31 eV off, and 0.11 eV too low on average. Works between other compounds, and the distance, are unchecked. About a fifth of the library was added after this comparison: most of its magnets, ordered alloys and semimetals, every crystal of over 24 atoms, and those with Pr, Nd or a noble gas.", "properties": {"work of separation": {"bar": "missed, with an error in a change of 1.18 J/m², against a bar of 0.45 and 1.44 for predicting no change", "least_change_taken_as_resolved": "1.45 J/m²"}, "contact potential": {"bar": "missed, with an error in a change of 0.41 eV, against a bar of 0.30 and 0.82 for predicting no change", "least_change_taken_as_resolved": "0.45 eV"}}}, "warnings": ["Nothing tests how far the two crystals would react in time, or whether this interface could be grown. Other faces, endings or oxygen contents can give very different values."], "substrate": {"formula": "HfSi2", "space_group": "Cmcm", "lattice_lengths_A": [3.649, 14.542, 3.638], "face": "(010)", "cells_in_the_ending": 1, "outer_planes_before_relaxing": "Si₂, Hf at 2.1 Å, Si at 2.9 Å", "on_the_relaxed_bare_face": "each element's outermost atom lies at a depth of 0.0 Å for Si and 2.2 Å for Hf", "bare_work_function_eV": 5.46}, "film": {"formula": "Nb3Au", "space_group": "Pm-3n", "lattice_lengths_A": [5.203, 5.203, 5.203], "face": "(100)", "cells_in_the_ending": 1, "outer_planes_before_relaxing": "Nb₂Au, Nb at 1.3 Å, Nb₂Au at 2.6 Å", "on_the_relaxed_bare_face": "each element's outermost atom lies at a depth of 0.0 Å for Au and 0.2 Å for Nb", "note": "The lattice lengths are the unstrained crystal's, and the bare levels the strained film's.", "bare_work_function_eV": 4.57}, "fit": "1 cell of Nb₃Au(100) on 2 of HfSi₂(010), with [001] along [101], in 26.6 Å² and 44 atoms; the film is strained by −0.8% and −1.1% in the plane and +0.9% along its normal", "values": {"work_of_separation_J_per_m2": 4.65, "shortest_distance_across_A": 2.52, "contact_potential_eV": -0.88}, "standard_errors": {"work_of_separation_J_per_m2": 0.16, "contact_potential_eV": 0.56}, "definitions": {"work_of_separation_J_per_m2": "The energy to part the interface into two relaxed slabs, with the film still strained.", "shortest_distance_across_A": "The shortest distance between an atom of the substrate and one of the film.", "contact_potential_eV": "The film's work function less the substrate's, on the bare faces that join.", "standard_errors": "Rough allowances for tied endings, a field in a slab, charge in r²SCAN's bands or a semimetal's gap on the k-mesh. They aren't statistical, and leave out the method's own error."}, "search": ["the learned potential PET-MAD, with D3's dispersion, relaxed 48 placings of 6 pairs of endings, and has a work of separation of 4.69 J/m² for this one", "HfSi₂ ends, before relaxing and in one cell of its face, in Si₂, Hf at 2.1 Å, Si at 2.9 Å", "Nb₃Au ends, before relaxing and in one cell of its face, in Nb₂Au, Nb at 1.3 Å, Nb₂Au at 2.6 Å"], "other_endings": ["in the same DFT with HfSi₂ ending in Si, Hf at 0.8 Å, Si₂ at 2.9 Å, which ranks 0.19 J/m² behind: contact potential +0.23 eV and work of separation 4.32 J/m², with a bare work function of 4.34 eV for HfSi₂ and Au–Si nearest across (its joined cell's furthest atom, of Si, moved 0.45 Å)", "in the same DFT with Nb₃Au ending in Nb, Nb₂Au at 1.3 Å, Nb at 2.6 Å, which ranks 0.34 J/m² behind: contact potential −1.64 eV and work of separation 4.34 J/m², with a bare work function of 3.81 eV for Nb₃Au and Nb–Si nearest across (its joined cell's furthest atom, of Nb, moved 0.26 Å)", "another pair of endings ties with the first, in this ranking or in the potential's alone, so its values could have come first"], "bonding": "shortest distance across 2.52 Å (Au–Si, the film's atom first); contacts within 1.17 times their covalent radii and 0.7 Å of both atoms' shortest: Au–Si 7.5 per nm² at 2.52 Å, Nb–Si 30.1 per nm² at 2.64–2.73 Å", "structure": {"cell_A": [[3.638, 3.65, 0.0], [-3.638, 3.65, 0.0], [0.0, 0.0, 40.32]], "symbols": "Hf Si Si Hf Si Si Hf Si Si Hf Si Si Hf Si Si Hf Si Si Hf Si Si Hf Si Si Nb Nb Nb Au Nb Nb Nb Au Nb Nb Nb Au Nb Nb Nb Au Nb Nb Nb Au", "substrate_atoms": 24, "positions_from_the_learned_potential_A": [[2.73, 3.65, 7.39], [0.91, 1.82, 7.6], [-0.91, 5.47, 9.38], [0.91, 3.65, 10.23], [0.91, 1.82, 12.3], [-0.91, 3.65, 12.3], [-0.91, 5.47, 14.4], [-2.74, 3.65, 15.12], [2.73, 3.64, 16.69], [0.89, 1.81, 17.44], [0.98, 3.68, 19.42], [-0.87, 5.55, 19.42], [-0.91, 3.65, 7.39], [0.91, 5.47, 7.6], [-0.91, 1.82, 9.38], [-2.73, 3.65, 10.23], [0.91, 5.47, 12.3], [2.73, 3.65, 12.3], [-0.91, 1.82, 14.4], [0.92, 3.65, 15.12], [-0.9, 3.66, 16.65], [0.94, 5.49, 17.41], [-2.7, 3.56, 19.59], [-1.01, 1.86, 19.6], [-1.82, 2.73, 32.93], [2.76, 3.68, 31.71], [0.89, 1.81, 31.71], [0.0, 4.56, 31.9], [-1.82, 2.74, 30.5], [0.91, 3.66, 29.21], [-0.9, 5.48, 29.21], [0.01, 0.92, 29.15], [-1.81, 2.75, 27.88], [2.74, 3.66, 26.56], [0.91, 1.83, 26.56], [0.01, 4.57, 26.56], [-1.82, 2.74, 25.19], [0.89, 3.64, 23.97], [-0.91, 5.47, 23.98], [0.0, 0.92, 23.97], [-1.84, 2.72, 22.5], [2.72, 3.64, 21.46], [0.9, 1.82, 21.37], [-0.03, 4.53, 21.53]], "relaxed_positions_A": [[2.73, 3.65, 7.39], [0.91, 1.82, 7.6], [-0.91, 5.47, 9.38], [0.91, 3.65, 10.23], [0.91, 1.82, 12.3], [-0.91, 3.65, 12.3], [-0.91, 5.47, 14.4], [-2.73, 3.66, 15.13], [2.72, 3.64, 16.72], [0.9, 1.81, 17.48], [0.95, 3.7, 19.52], [-0.86, 5.52, 19.52], [-0.91, 3.65, 7.39], [0.91, 5.47, 7.6], [-0.91, 1.82, 9.38], [-2.73, 3.65, 10.23], [0.91, 5.47, 12.3], [2.73, 3.65, 12.3], [-0.91, 1.82, 14.4], [0.91, 3.64, 15.14], [-0.91, 3.65, 16.7], [0.92, 5.48, 17.44], [-2.69, 3.57, 19.62], [-0.99, 1.86, 19.62], [-1.86, 2.7, 33.08], [2.73, 3.65, 31.86], [0.86, 1.78, 31.86], [-0.03, 4.53, 32.04], [-1.85, 2.71, 30.65], [0.88, 3.63, 29.36], [-0.93, 5.45, 29.36], [-0.03, 0.89, 29.29], [-1.85, 2.72, 28.03], [2.71, 3.63, 26.71], [0.88, 1.8, 26.71], [-0.03, 4.54, 26.71], [-1.84, 2.72, 25.37], [0.88, 3.62, 24.14], [-0.94, 5.44, 24.13], [-0.03, 0.89, 24.08], [-1.84, 2.72, 22.73], [2.73, 3.65, 21.5], [0.88, 1.8, 21.48], [-0.02, 4.54, 21.69]], "largest_force_eV_per_A": 0.064}, "run_times": ["structure search with the learned potential PET-MAD and D3 (44 atoms): 92 s on 16 vCPUs (AMD EPYC).", "r²SCAN+rVV10 relaxation of a slab in our DFT code, 7 runs (20 to 44 atoms): 38 to 185 s each on 16 vCPUs (AMD EPYC, Intel Xeon).", "r²SCAN+rVV10 single point of a slab in our DFT code, 7 runs (20 to 44 atoms): 23 to 79 s each on 16 vCPUs (AMD EPYC, Intel Xeon)."]}